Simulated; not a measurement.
{"material": "amorphous Al₄₅Sr₃₃Hf₂₂ oxide", "family": "amorphous high-κ oxides", "design": {"base": "Al", "second": "Hf", "second_percent": 22, "third": "Sr", "third_percent": 33, "fourth": null, "fourth_percent": 0, "nitrogen": 0}, "nominal_atomic_percent": {"Al": 18.4, "Hf": 9.0, "O": 59.1, "Sr": 13.5}, "method": "One cell of this glass, which learned potentials quenched from the melt and DFT then relaxed. One cell's values scatter about the glass's. Springs kept the hot anions from pairing. So fast a quench leaves more disorder than a real glass has, and the composition may really crystallise or unmix. VASP then calculated the cells in r²SCAN+rVV10 at one k-point, without spin. A learned potential proposes how the ions follow a strain or a field, and directions in which it slides are pinned. That can leave one cell's modulus a fifth too high. The moduli are Voigt's averages, an upper bound. Neighbours are counted within 1.32 times the cation's usual distance to its three nearest anions, and their means are over the cations. The mean bond length averages each kind of bond's median. The formation energy is from the elements' crystals and molecules, with no correction. The electrons' responses are plain r²SCAN's. The spectrum is of independent electrons on a finer mesh, with the empty bands raised by HSE06's shift. Tauc's line is fitted where α is 30,000 to 200,000 per cm, and no gap is given where it ends well below the cells' lowest transitions. The index is at 633 nm, from ε∞ in a finite field, with that spectrum's dispersion.", "check_against_measurements": {"summary": "Against measurements on dense films and bulk glasses of oxides and oxynitrides, this method's mean error, and its root-mean-square error in a change, were: density 1% low and 5% (45 cases); Young's modulus 18% low and 21% (29 cases); index 1% high and 3% (34 cases); dielectric constant κ 3% low and 37% (76 cases); Tauc gap 13% low and 23% (31 cases, and 1 with no value). Over amorphous materials of all sorts, they were 1% high and 2% for 50 bond lengths, and 1% high and 13% for 53 coordination numbers. No formation energy or thermal conductivity was compared.", "properties": {"density": {"bar": "met", "least_change_taken_as_resolved": "12%"}, "Young's modulus": {"bar": "missed, with an error in a change of 21% (23% among films), against a bar of 11% and 64% for predicting no change", "least_change_taken_as_resolved": "26%"}, "refractive index": {"bar": "missed, with an error in a change of 4.1% among films, against a bar of 3.5% and 19% for predicting no change", "least_change_taken_as_resolved": "7%"}, "dielectric constant κ": {"bar": "missed, with an error in a change of 37% (45% among films), against a bar of 15% and 90% for predicting no change", "least_change_taken_as_resolved": "57%"}, "Tauc gap": {"bar": "missed, with an error in a change of 23%, against a bar of 9% and 39% for predicting no change", "least_change_taken_as_resolved": "26%"}, "mean bond length": {"bar": "missed, with an error in a change of 2.7% among films, against a bar of 2% and 22% for predicting no change", "least_change_taken_as_resolved": "4%"}, "mean coordination number": {"bar": "missed, with an error in a change of 13% (15% among films), against a bar of 10% and 69% for predicting no change", "least_change_taken_as_resolved": "17%"}}}, "atoms_in_the_cell": {"Al": 18, "Hf": 9, "O": 58, "Sr": 13}, "density_g_per_cm3": 4.942, "youngs_modulus_gpa": 96.113, "mean_coordination": 5.425, "mean_bond_length_angstrom": 2.194, "formation_energy_ev_per_atom": -3.397, "bulk_modulus_gpa": 78.244, "shear_modulus_gpa": 37.102, "failures": [], "structure_from_the_learned_potential": {"cubic_cell_side_angstrom": 11.205, "positions_angstrom": {"Al": [[3.779, 4.707, 0.609], [1.631, 8.323, 2.543], [8.967, 5.668, 10.748], [3.505, 5.925, 3.587], [6.15, 2.909, 7.395], [1.083, 0.557, 3.055], [5.925, 0.307, 5.367], [0.259, 0.62, 7.368], [9.705, 1.266, 1.738], [8.463, 2.962, 9.416], [6.056, 4.79, 9.726], [7.909, 6.586, 7.963], [2.579, 0.016, 5.745], [7.795, 0.116, 11.014], [2.581, 1.847, 0.545], [1.732, 7.26, 10.99], [7.545, 8.507, 10.702], [11.166, 1.756, 10.016]], "Hf": [[8.826, 4.606, 2.859], [0.52, 5.764, 4.926], [9.591, 3.641, 6.798], [6.777, 5.037, 4.846], [6.656, 10.257, 2.306], [0.228, 8.895, 5.427], [7.754, 8.298, 5.337], [4.444, 9.883, 11.072], [4.885, 6.253, 6.925]], "O": [[8.385, 7.143, 9.902], [7.77, 4.39, 10.231], [8.098, 6.442, 3.895], [7.078, 10.225, 5.863], [2.317, 5.118, 4.583], [2.362, 5.604, 0.016], [5.863, 8.571, 10.358], [7.871, 1.689, 10.375], [8.55, 3.919, 5.056], [4.941, 6.177, 4.613], [10.188, 2.936, 9.133], [8.245, 8.266, 7.406], [1.434, 10.077, 2.601], [3.805, 4.748, 2.371], [7.098, 6.472, 6.234], [0.596, 7.653, 3.841], [8.368, 0.16, 1.497], [8.279, 9.98, 10.004], [10.639, 5.375, 10.654], [6.571, 0.565, 3.721], [4.257, 10.435, 9.102], [9.184, 2.944, 1.866], [10.375, 1.784, 6.613], [4.857, 9.568, 1.929], [8.581, 5.816, 1.276], [1.821, 1.917, 2.121], [5.36, 5.222, 0.052], [0.156, 4.451, 6.322], [5.843, 1.319, 6.807], [2.138, 9.5, 5.723], [10.796, 10.335, 6.667], [0.895, 7.8, 9.515], [3.924, 2.944, 0.413], [6.23, 6.035, 8.511], [6.114, 0.002, 0.385], [1.737, 0.981, 4.591], [9.203, 5.39, 7.835], [0.226, 7.253, 6.436], [4.219, 0.018, 5.169], [4.92, 8.195, 6.778], [1.521, 2.48, 10.445], [0.093, 0.256, 9.093], [9.49, 9.009, 4.625], [2.958, 8.547, 10.99], [6.64, 8.754, 3.723], [3.1, 7.463, 2.91], [6.762, 4.295, 2.965], [5.404, 3.343, 8.935], [10.745, 5.124, 3.293], [7.865, 2.958, 7.753], [2.03, 0.748, 7.235], [3.157, 6.166, 7.728], [7.701, 8.675, 1.235], [10.552, 0.719, 3.151], [0.714, 7.842, 1.128], [5.583, 4.114, 6.214], [10.722, 1.079, 0.356], [3.034, 0.251, 0.078]], "Sr": [[3.604, 1.492, 8.961], [4.299, 8.893, 4.437], [0.974, 10.205, 0.011], [9.117, 0.377, 5.067], [10.124, 8.979, 8.677], [0.702, 5.487, 8.577], [9.686, 7.789, 2.388], [2.859, 8.608, 8.153], [6.325, 9.857, 8.13], [3.189, 2.808, 4.047], [6.166, 6.808, 1.904], [6.423, 2.683, 1.012], [0.523, 4.181, 1.06]]}}, "structure_relaxed_by_dft": {"cubic_cell_side_angstrom": 11.18, "positions_angstrom": {"Al": [[3.778, 4.689, 0.598], [1.637, 8.307, 2.535], [8.948, 5.659, 10.743], [3.501, 5.902, 3.579], [6.13, 2.904, 7.391], [1.082, 0.566, 3.043], [5.919, 0.319, 5.346], [0.257, 0.619, 7.346], [9.685, 1.268, 1.734], [8.446, 2.966, 9.398], [6.052, 4.788, 9.712], [7.892, 6.571, 7.947], [2.577, 0.027, 5.723], [7.776, 0.125, 10.985], [2.561, 1.841, 0.527], [1.722, 7.233, 10.97], [7.531, 8.485, 10.671], [11.143, 1.765, 9.986]], "Hf": [[8.796, 4.589, 2.877], [0.542, 5.745, 4.933], [9.569, 3.631, 6.772], [6.738, 5.021, 4.835], [6.642, 10.238, 2.292], [0.238, 8.86, 5.417], [7.736, 8.253, 5.317], [4.427, 9.856, 11.054], [4.87, 6.231, 6.909]], "O": [[8.369, 7.124, 9.876], [7.76, 4.396, 10.207], [8.056, 6.439, 3.901], [7.061, 10.202, 5.832], [2.322, 5.072, 4.555], [2.361, 5.585, 0.021], [5.841, 8.529, 10.359], [7.849, 1.704, 10.368], [8.521, 3.908, 5.029], [4.92, 6.172, 4.618], [10.167, 2.938, 9.092], [8.22, 8.25, 7.382], [1.431, 10.059, 2.589], [3.822, 4.737, 2.358], [7.075, 6.442, 6.228], [0.62, 7.622, 3.836], [8.345, 0.167, 1.497], [8.253, 9.961, 9.976], [10.62, 5.357, 10.663], [6.547, 0.591, 3.695], [4.246, 10.405, 9.081], [9.166, 2.942, 1.871], [10.34, 1.77, 6.587], [4.83, 9.555, 1.932], [8.544, 5.812, 1.289], [1.808, 1.925, 2.105], [5.356, 5.213, 0.06], [0.165, 4.425, 6.315], [5.836, 1.315, 6.794], [2.141, 9.482, 5.698], [10.776, 10.311, 6.641], [0.886, 7.783, 9.499], [3.92, 2.922, 0.433], [6.215, 6.029, 8.498], [6.096, 11.177, 0.377], [1.752, 1.0, 4.567], [9.191, 5.384, 7.801], [0.245, 7.225, 6.438], [4.215, 0.036, 5.142], [4.912, 8.181, 6.762], [1.523, 2.488, 10.4], [0.087, 0.259, 9.069], [9.478, 8.968, 4.616], [2.942, 8.52, 10.98], [6.624, 8.747, 3.704], [3.104, 7.44, 2.896], [6.728, 4.277, 2.959], [5.395, 3.342, 8.934], [10.702, 5.138, 3.313], [7.843, 2.958, 7.737], [2.027, 0.735, 7.22], [3.134, 6.13, 7.705], [7.699, 8.67, 1.23], [10.525, 0.717, 3.148], [0.706, 7.812, 1.134], [5.551, 4.107, 6.216], [10.704, 1.091, 0.356], [3.011, 0.239, 0.075]], "Sr": [[3.599, 1.492, 8.942], [4.295, 8.882, 4.42], [0.955, 10.163, 0.0], [9.092, 0.363, 5.049], [10.097, 8.962, 8.644], [0.674, 5.471, 8.564], [9.671, 7.76, 2.381], [2.845, 8.592, 8.137], [6.311, 9.841, 8.1], [3.278, 2.762, 3.961], [6.14, 6.814, 1.89], [6.38, 2.676, 1.038], [0.541, 4.194, 1.113]]}}, "run_times": ["melt and quench on the learned potential PET-MAD-S 1.6 (with VASP's single points, to correct its pressure), 6 runs (97 to 100 atoms): 6,326 to 8,059 s each on 4 vCPUs (AMD EPYC).", "r²SCAN+rVV10 relaxation in VASP, 6 runs (97 to 100 atoms): 188 to 840 s each on 16 vCPUs (AMD EPYC, Intel Xeon).", "r²SCAN response to a field in VASP, 4 runs (98 to 100 atoms): 892 to 1,759 s each on 16 vCPUs (AMD EPYC, Intel Xeon).", "r²SCAN+rVV10 force constants in VASP, 4 runs (98 to 100 atoms): 432 to 800 s each on 16 vCPUs (AMD EPYC, Intel Xeon).", "r²SCAN+rVV10 elastic constants in VASP, 6 runs (97 to 100 atoms): 815 to 2,261 s each on 16 vCPUs (AMD EPYC, Intel Xeon).", "HSE06 levels in VASP, 4 runs (98 to 100 atoms): 155 to 188 s each on 16 vCPUs (AMD EPYC, Intel Xeon).", "r²SCAN optical spectrum in VASP, 4 runs (98 to 100 atoms): 323 to 684 s each on 16 vCPUs (AMD EPYC)."]}